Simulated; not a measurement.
{"formula": "CuAlSe2", "space_group": "I-42d", "property": "relaxed structure and ground state", "method": {"name": "OFR2", "program": "VASP 6.6.1", "in_general": "The crystal is relaxed with density functional theory in VASP, a plane-wave PAW code, using OFR2, a meta-GGA functional that takes the density's Laplacian in place of the orbitals' kinetic energy, with spin. DFT starts from a learned potential's guess (PET-MAD or PET-OMat) where that lies near the starting structure, and from the starting structure too where the guess goes far. A few collinear magnetic orders are tried wherever a moment survives, and the relaxation keeps the starting symmetry unless such an order lowers it. All this is at 0 K, for perfectly ordered crystals, without zero-point energy, spin–orbit coupling, a Hubbard U or long-range dispersion forces. VASP gives the energies, forces and stresses, and our own optimiser moves the atoms and the cell, with the stress corrected for the finite cutoff. In our tests 14 of 17 magnets with up to four atoms gave a result, for 4 to 38 core-hours each, and most larger ones hadn't after three hours on 16 CPUs. Its stress missed its energy's slope by enough to move the volumes of elemental H, Mn and Fe by 4 to 5%, and its forces on Zr were noisy by up to 0.08 eV/Å. Two elements that it doesn't take here converged in it to energies that seem too low by over 0.1 eV per atom, and a compound could do the same.", "caveats": ["In our tests this functional took one or more elements, which it isn't run on, to energies that seem too low by over 0.1 eV per atom. A compound could do the same."]}, "values": {"volume_Å3_per_atom": 21.23, "density_g_per_cm3": 4.86, "formation_energy_eV_per_atom": -0.668, "band_gap_eV": 1.19, "least_direct_gap_eV": 1.19, "magnetic_order": "none"}, "structure": {"cell": {"a": 5.556, "c": 11}, "sites": [["Cu", "4a", 0, 0, 0], ["Al", "4b", 0, 0, 0.5], ["Se", "8d", 0.2492, 0.25, 0.125]], "relaxed_in": "OFR2", "starting_structure": "a measured one from the Crystallography Open Database", "before_relaxation": {"space_group": "I-42d", "cell": {"a": 5.617, "c": 10.922}, "sites": [["Cu", "4a", 0, 0, 0], ["Al", "4b", 0, 0, 0.5], ["Se", "8d", 0.26, 0.25, 0.125]]}}, "measured": ["Measured at an unlisted temperature: a = 5.617 Å and c = 10.922 Å (Hahn et al., Zeitschrift für anorganische und allgemeine Chemie 271, 153, 1953; COD 1542202). The relaxed volume is 1.5% smaller. In the measured cell, the relaxed fractional coordinates put every atom within 0.07 Å of its measured place."], "notes_on_the_results": {"notes": ["Relaxed CuAlSe₂: space group I-42d, 8 atoms in the primitive cell, 21.23 Å³ per atom, 4.86 g/cm³", "Neighbours: Cu has 4 Se at 2.40 Å [CuSe₄ tetrahedron]. Al has 4 Se at 2.40 Å [AlSe₄ tetrahedron]. Se has 2 Cu at 2.40 Å and 2 Al at 2.40 Å. The shortest Cu–Cu distance is 3.91 Å, Cu–Al 3.91 Å and Al–Al 3.91 Å.", "Formation energy: −0.668 eV per atom, from fcc Cu (space group Fm-3m), fcc Al (space group Fm-3m) and trigonal Se (space group P3_121).", "Magnetism: no moments survive from a start with parallel spins.", "Band gap (OFR2): 1.19 eV, direct, at Γ."]}, "run_times": {"this_calculation": ["VASP, OFR2 single point, 2 runs (8 atoms): 1.8 min (147 k-points) and 2.7 min (32 k-points, spin-polarised, light settings) on 4 vCPUs (AMD EPYC).", "The learned potential PET-OMat, finite-difference Hessian to precondition DFT's relaxation (8 atoms): 8 s on 4 vCPUs (AMD EPYC).", "VASP, OFR2 relaxation (8 atoms, 32 k-points, 3 steps): 78 s on 16 vCPUs (Intel Xeon).", "VASP, OFR2 single point with band energies (8 atoms, 75 k-points, bands at 64 k-points): 3.2 min on 4 vCPUs (AMD EPYC).", "Together these used 52 vCPU-minutes."]}}